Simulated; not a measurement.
{"material": "Hf0.5Zr0.5O2 with uncompensated vacancies on 4.69% of the O sites, stress-free", "series": ["Hf0.5Zr0.5O2 with n uncompensated anion vacancies, in a cell of 32 formula units, stress-free: the number n changes", "Fluorite oxides with 3 uncompensated anion vacancies, in a cell of 32 formula units, stress-free: the host changes"], "method": "Plane-wave PAW DFT in our DFT code, with static nuclei, in a neutral periodic cell of 32 formula units, Hf16Zr16O61. Structures were searched with the learned potential PET-MAD, which also proposed the steps, and relaxed on r²SCAN+rVV10's forces at the k-point (¼, ¼, ¼). Values in r²SCAN, PBEsol and LDA are each relaxed again in that functional, on its own lattice, and HSE06's are single points on the r²SCAN+rVV10 structures. Energies, gaps and charges are taken on four k-points that include Γ, after a search for lower electronic states, which also tries spin in the main method, and in the others if the gap is narrow. A gap is between the last filled and the first empty level there, a defect's included. The smooth cutoff is centred at 570 eV, or 510 eV in HSE06. The cell's edges are free and its angles held. The polar phase's long axis is a, its polar and spacer layers alternate along b, and its polar axis is c. Space groups are those of the pure oxides. The starting state was tested for a plateau by relaxing its atoms further, towards 0.001 eV/Å, and then its cell if they moved, and any fall of over 0.5 meV per formula unit was kept. The reversed states and any minimum on a route weren't tested so. The cations are in one fixed quasi-random arrangement. Coordinations are Hoppe's effective ones, with their weighted bond lengths. The dopants' and vacancies' sites aren't searched again in the reversed state, so it can differ in energy. Uniform reversal is a climbing elastic band on which the rows of anions along c are held in step, as is the ions' net shift along a and b. The atoms are otherwise free. A barrier is its top over the starting state. That top wasn't tested for a second unstable direction, so a lower way may lie beside it. The polarisation is half the charge that a reversal moves along c, by Berry phases. Those phases, and the images' and the reversed state's energies, are at (¼, ¼, ¼). The steepest slope is the field along c at which the band's own path would run downhill throughout. Nothing is relaxed in a field, so it only estimates the intrinsic coercive field. Real films switch by nuclei and moving walls, at lower fields. The free path holds no atoms, and its barrier depends on the cell's size. It was searched with PET-MAD, on which its way between the saddles rests. The other methods have only the saddle that is highest in the main one. PET-MAD would relax an uncompensated vacancy as a charged one, so it searched with those filled, and DFT refined the summits with them empty. So a path that begins at such a vacancy wasn't looked for.", "known_errors": ["The checks against measurements give mean differences, for r²SCAN+rVV10 unless another method is named. Our marks were set beforehand. A value's is in brackets, and changes between compositions or stresses have to be within 50% of their size, with 80% going the right way.", "The polarisation by the tetragonal route, against spontaneous ones inferred from Y-doped HfO2 films: 12% off on 3 values (mark 20%). This met our marks.", "That polarisation, against √3 times the remanent one of (111) HfO2 films with Ce, Y or Zr: 2.1 times as large on 5 values (mark 20%); the changes are 46% off; 2 of 2 go the right way. This missed our marks. A remanent value counts only the part of a film that is polar and switches.", "The steepest slope of a uniform reversal's energy against its polarisation, on the route where it's least, against the coercive fields along c of (111) HfO2 films with Ce, Y or Zr: 7.7 times as large on 5 values (mark 50%). This missed our marks. Films switch by nuclei and moving walls.", "Barriers have no measured values. Other dopants weren't checked, nor the effects of vacancies or strain.", "VASP's r²SCAN+rVV10 differs by 4% on 22 barriers (of 74 meV per formula unit on average).", "In undoped crystals, on 24 barriers (of 106 meV per formula unit on average), the differences from the RPA are 5% for r²SCAN+rVV10, 7% for r²SCAN, 5% for PBEsol, 9% for LDA and 12% for HSE06.", "The free path is searched twice, the second time harder, and the lower sound one is kept. ", "Our DFT code warns that the Berry phases' mesh is coarse, but 2×2×4 k-points changed 15 polarisations by 0.3% at most.", "Another quasi-random arrangement of the dopants changed 48 uniform barriers by 11% on average, and 37 meV per formula unit at most."], "doubts": ["Some of these results are doubtful; see the notes after them."], "starting_state": {"r²SCAN+rVV10": {"a_b_c_A": [5.246, 5.041, 5.033], "volume_per_cation_site_A3": 33.28, "by_element": {"Hf": {"coordination": 6.7, "bond_A": 2.131, "bader_charge_e": 2.7}, "Zr": {"coordination": 6.2, "bond_A": 2.138, "bader_charge_e": 2.49}, "O": {"coordination": 3.4, "bond_A": 2.133, "bader_charge_e": -1.36}}, "mean_anion_shifts_from_fluorite_A": {"tetragonal_along_a": 0.37, "polar_along_c": 0.314, "antipolar_along_c": 0.309}}, "gap_eV": {"r²SCAN+rVV10": 1.57, "HSE06": 2.19}}, "uniform_reversal": {"by the tetragonal structure": {"motion": "The threefold oxygens go back through their fluorite sites, and the same layers end polar.", "barrier_meV_per_formula_unit": {"r²SCAN+rVV10": 61.3, "r²SCAN": 60.4, "LDA": 59.8, "HSE06": 56.9}, "polarisation_uC_per_cm2": {"r²SCAN+rVV10": 56.5, "r²SCAN": 54.4, "LDA": 60.0}, "no_polarisation": {"PBEsol": "The gap falls under 0.15 eV on this route."}, "steepest_slope_as_a_field_there_and_back_MV_per_cm": {"LDA": [14.7, 15.0]}, "reversed_state's_energy_meV_per_formula_unit": {"r²SCAN+rVV10": 0.0, "r²SCAN": -0.1, "PBEsol": 0.1, "LDA": 0.1}, "no_field": "In r²SCAN+rVV10 and r²SCAN the band takes another way, or is too irregular for one.", "r²SCAN+rVV10": {"tetragonal_minimum": "yes", "anions'_mean_travel_against_the_cations_A": 0.628, "effective_charge_of_an_anion_over_that_travel_e": -1.96, "images": {"charge_switched_uC_per_cm2": [0.0, 5.7, 17.2, 33.4, 40.0, 44.9, 38.2, 46.6, 55.9, 65.1, 74.1, 74.2, 89.1, 95.3, 101.1, 107.0, 113.0], "energy_meV_per_formula_unit": [0.0, 5.1, 36.2, 61.6, 58.5, 55.6, 60.7, 54.6, 49.4, 54.3, 61.1, 60.9, 53.1, 37.3, 19.5, 5.5, 0.0], "largest_force_left_eV_per_A": 0.08}}, "top": {"r²SCAN+rVV10": {"a_b_c_A": [5.205, 5.065, 5.067], "volume_per_cation_site_A3": 33.39, "by_element": {"Hf": {"coordination": 6.2, "bond_A": 2.122, "bader_charge_e": 2.69}, "Zr": {"coordination": 6.0, "bond_A": 2.139, "bader_charge_e": 2.51}, "O": {"coordination": 3.2, "bond_A": 2.129, "bader_charge_e": -1.36}}, "mean_anion_shifts_from_fluorite_A": {"tetragonal_along_a": 0.298, "polar_along_c": 0.118, "antipolar_along_c": 0.085}}, "gap_eV": {"r²SCAN+rVV10": 1.36, "HSE06": 1.99}}}, "with the layers changing roles": {"motion": "The spacer layers turn polar as the polar ones turn into spacers. Halfway is the Pbcn structure, or the tetragonal one where the antipolar shift vanishes.", "barrier_meV_per_formula_unit": null, "no_polarisation": {"r²SCAN+rVV10": "The gap falls under 0.15 eV on this route.", "r²SCAN": "The gap falls under 0.15 eV on this route.", "PBEsol": "The gap falls under 0.15 eV on this route.", "LDA": "The gap falls under 0.15 eV on this route."}, "reversed_state's_energy_meV_per_formula_unit": {"r²SCAN+rVV10": 24.9, "r²SCAN": 24.8, "PBEsol": 23.2, "LDA": 21.5}, "antipolar_shift_near_halfway_A": {"r²SCAN+rVV10": -0.03, "r²SCAN": 0.01, "PBEsol": -0.01, "LDA": 0.02}, "r²SCAN+rVV10": {"images": {"energy_meV_per_formula_unit": [0.0, 134.1, 123.5, 98.9, 95.6, 103.2, 76.7, 74.0, 86.1, 125.9, 96.6, 105.9, 90.1, 88.2, 100.0, 82.9, 56.6, 30.3, 27.6, 25.3, 24.9, 24.9], "largest_force_left_eV_per_A": 3.2}}, "top": {"r²SCAN+rVV10": {"a_b_c_A": [5.258, 5.05, 5.066], "volume_per_cation_site_A3": 33.63, "by_element": {"Hf": {"coordination": 6.5, "bond_A": 2.129, "bader_charge_e": 2.7}, "Zr": {"coordination": 5.9, "bond_A": 2.128, "bader_charge_e": 2.5}, "O": {"bond_A": 2.128, "bader_charge_e": -1.36}}, "mean_anion_shifts_from_fluorite_A": {"tetragonal_along_a": 0.369, "polar_along_c": 0.274, "antipolar_along_c": 0.264}}, "gap_eV": {"r²SCAN+rVV10": 0.06, "HSE06": 0.31}}}, "across the cation planes": {"motion": "The threefold oxygens go on through a plane of cations, by the Pbcm structure. That moves charge the opposite way to the other two routes.", "barrier_meV_per_formula_unit": {"r²SCAN+rVV10": 116.1, "r²SCAN": 134.0, "PBEsol": 117.2, "LDA": 103.7, "HSE06": 154.2}, "polarisation_uC_per_cm2": {"r²SCAN+rVV10": 64.8, "r²SCAN": 66.3, "PBEsol": 64.2, "LDA": 63.6}, "steepest_slope_as_a_field_there_and_back_MV_per_cm": {"r²SCAN+rVV10": [13.2, 13.0], "r²SCAN": [14.6, 14.4], "PBEsol": [13.6, 13.5], "LDA": [12.8, 12.6]}, "reversed_state's_energy_meV_per_formula_unit": {"r²SCAN+rVV10": 2.1, "r²SCAN": 1.9, "PBEsol": 2.5, "LDA": 2.6}, "r²SCAN+rVV10": {"anions'_mean_travel_against_the_cations_A": 0.693, "effective_charge_of_an_anion_over_that_travel_e": -2.04, "images": {"charge_switched_uC_per_cm2": [0.0, 7.7, 17.7, 30.9, 47.1, 65.0, 82.3, 98.1, 111.5, 121.7, 129.6], "energy_meV_per_formula_unit": [0.0, 7.5, 31.3, 67.4, 101.5, 115.9, 102.3, 69.4, 33.9, 9.8, 2.1], "largest_force_left_eV_per_A": 0.07}}, "top": {"r²SCAN+rVV10": {"a_b_c_A": [5.285, 5.03, 4.828], "volume_per_cation_site_A3": 32.09, "by_element": {"Hf": {"coordination": 6.2, "bond_A": 2.119, "bader_charge_e": 2.68}, "Zr": {"coordination": 5.9, "bond_A": 2.136, "bader_charge_e": 2.48}, "O": {"coordination": 3.1, "bond_A": 2.117, "bader_charge_e": -1.35}}, "mean_anion_shifts_from_fluorite_A": {"tetragonal_along_a": 0.401, "polar_along_c": 0.635, "antipolar_along_c": 0.635}}, "gap_eV": {"r²SCAN+rVV10": 1.89, "HSE06": 2.49}}}}, "easiest_uniform_route": {"r²SCAN+rVV10": "by the tetragonal structure", "r²SCAN": "by the tetragonal structure", "LDA": "by the tetragonal structure", "HSE06": "by the tetragonal structure"}, "lowest_free_path_found": {"search": "PET-MAD relaxed 14 paths, towards 3 reversed states. The one that was kept, by its r²SCAN+rVV10 top, began as the route across the cation planes, taken by single rows of oxygen. It has 6 high summits in PET-MAD, of which r²SCAN+rVV10 refined 4.", "barrier_meV_per_formula_unit": {"r²SCAN+rVV10": 52.5, "r²SCAN": 57.6, "PBEsol": 51.5, "LDA": 49.1}, "PET-MAD": {"deepest_well_on_the_way_under_both_polar_states_meV_per_formula_unit": 14}, "r²SCAN+rVV10": {"barrier_eV_per_cell": 1.68, "barrier_over_the_lowest_uniform_one": 0.86, "rows_of_oxygen_at_the_top": {"under a fifth of the way": 0, "on their way": 4, "over four fifths of the way": 4}}, "top": {"r²SCAN+rVV10": {"a_b_c_A": [5.249, 5.02, 4.999], "volume_per_cation_site_A3": 32.93, "by_element": {"Hf": {"coordination": 6.5, "bond_A": 2.127, "bader_charge_e": 2.68}, "Zr": {"coordination": 6.1, "bond_A": 2.137, "bader_charge_e": 2.5}, "O": {"bond_A": 2.128, "bader_charge_e": -1.36}}, "mean_anion_shifts_from_fluorite_A": {"tetragonal_along_a": 0.347, "polar_along_c": 0.836, "antipolar_along_c": 0.836}}, "gap_eV": {"r²SCAN+rVV10": 1.78, "HSE06": 2.38}}}, "changes": {"from": "Hf0.5Zr0.5O2, stress-free", "the barrier to uniform reversal by the tetragonal structure, in meV per formula unit": {"r²SCAN+rVV10": -0.9, "r²SCAN": -0.7, "LDA": 2.9, "HSE06": -2.5, "methods_agree_on_the_sign": "no among these, but there is no value in PBEsol"}, "the barrier to uniform reversal across the cation planes, in meV per formula unit": {"r²SCAN+rVV10": -32.1, "r²SCAN": -27.8, "PBEsol": -35.2, "LDA": -44.6, "HSE06": -27.3, "methods_agree_on_the_sign": "yes"}, "the barrier on the lowest free path found, in meV per formula unit": {"r²SCAN+rVV10": -4.3, "r²SCAN": -3.8, "PBEsol": -4.8, "LDA": -6.8, "methods_agree_on_the_sign": "yes"}, "the polarisation that reverses by the tetragonal structure, in μC/cm²": {"r²SCAN+rVV10": 2.7, "r²SCAN": 2.4, "methods_agree_on_the_sign": "yes among these, but there is no value in PBEsol"}, "the polarisation that reverses across the cation planes, in μC/cm²": {"r²SCAN+rVV10": -2.5, "r²SCAN": -2.2, "PBEsol": -2.8, "LDA": -3.1, "methods_agree_on_the_sign": "yes"}}, "r²SCAN+rVV10_structure_at_the_top_by_the_tetragonal_structure": {"cell_A": [[10.409, 0.0, 0.0], [0.0, 10.13, 0.0], [0.0, 0.0, 10.134]], "fractional_positions": {"Hf": "0.0030 0.9995 0.0110; 0.0085 0.0033 0.5090; 0.9926 0.2464 0.7598; 0.0037 0.5108 0.5177; 0.9938 0.7489 0.2631; 0.2569 0.2465 0.5093; 0.2582 0.7481 0.5104; 0.4950 0.2490 0.2624; 0.4899 0.2460 0.7634; 0.5032 0.5003 0.0151; 0.5073 0.5012 0.5123; 0.4956 0.7482 0.2616; 0.7433 0.0000 0.7622; 0.7607 0.2460 0.0134; 0.7536 0.2481 0.5135; 0.7583 0.7466 0.0094", "Zr": "0.9926 0.2549 0.2687; 0.0090 0.5066 0.0050; 0.9970 0.7445 0.7604; 0.2420 0.0089 0.2571; 0.2434 0.0022 0.7623; 0.2468 0.2472 0.0194; 0.2449 0.5007 0.2623; 0.2467 0.5005 0.7627; 0.2551 0.7521 0.0163; 0.5051 0.0053 0.0140; 0.5069 0.0031 0.5113; 0.4931 0.7488 0.7661; 0.7474 0.0031 0.2634; 0.7439 0.5055 0.2640; 0.7428 0.4963 0.7673; 0.7533 0.7483 0.5160", "O": "0.1059 0.1295 0.3843; 0.1453 0.1372 0.6406; 0.0996 0.1371 0.8986; 0.0960 0.3725 0.1471; 0.1568 0.3839 0.4034; 0.0868 0.3897 0.6577; 0.1597 0.3960 0.9083; 0.1450 0.6270 0.1348; 0.1036 0.6331 0.3900; 0.1448 0.6370 0.6445; 0.0920 0.8885 0.1564; 0.1610 0.8868 0.4075; 0.0874 0.8929 0.6556; 0.1542 0.8811 0.9016; 0.3914 0.1219 0.1414; 0.3555 0.1162 0.3909; 0.3957 0.1151 0.6415; 0.3497 0.1239 0.8904; 0.3452 0.3676 0.1523; 0.4087 0.3625 0.4050; 0.3394 0.3595 0.6518; 0.4081 0.3726 0.8978; 0.3977 0.6207 0.1394; 0.3529 0.6144 0.3904; 0.4009 0.6168 0.6400; 0.3450 0.6259 0.8890; 0.3430 0.8644 0.1614; 0.4149 0.8543 0.4146; 0.3375 0.8602 0.6594; 0.4066 0.8696 0.9061; 0.6477 0.1361 0.1413; 0.6040 0.1366 0.3911; 0.6471 0.1288 0.6405; 0.6026 0.1311 0.8892; 0.5885 0.3928 0.1611; 0.6590 0.3886 0.4085; 0.5894 0.3817 0.6557; 0.6583 0.3837 0.9133; 0.6482 0.6381 0.1427; 0.6025 0.6332 0.3916; 0.6542 0.6251 0.6411; 0.6020 0.6293 0.8931; 0.5899 0.8917 0.1588; 0.6615 0.8912 0.4061; 0.5918 0.8826 0.6545; 0.6570 0.8832 0.9052; 0.9062 0.1184 0.1416; 0.8538 0.1210 0.3931; 0.8963 0.1121 0.6424; 0.8515 0.1124 0.8921; 0.8367 0.3594 0.1633; 0.9085 0.3660 0.4152; 0.8399 0.3601 0.6596; 0.9091 0.3588 0.9081; 0.8975 0.6172 0.1435; 0.8556 0.6170 0.3996; 0.8588 0.6163 0.8871; 0.8412 0.8631 0.1536; 0.9089 0.8677 0.4019; 0.8390 0.8529 0.6634; 0.9078 0.8593 0.9086"}}, "notes_on_the_results": {"doubts": ["In PBEsol, the top of the route by the tetragonal structure didn't settle, so it has no value there.", "In PBEsol the band by the tetragonal structure doubles back, so its top isn't counted as this route's barrier.", "A force of 2.30 eV/Å is left in the top of the route with the layers changing roles, so its energy isn't given.", "In r²SCAN, PBEsol and LDA, the top of the route with the layers changing roles didn't settle, so it has no value there.", "In r²SCAN+rVV10 the band with the layers changing roles doubles back, so its top isn't counted as this route's barrier, and nor are the other methods'.", "In images of the route with the layers changing roles, our DFT code warned of changed_order and no_initial_moments.", "The search for electronic states lowered the top of the route with the layers changing roles by 0.40 eV a cell in r²SCAN+rVV10 and 0.48 eV a cell in HSE06. The lower energy is used, but the atoms weren't relaxed again in that state.", "In the top of the route with the layers changing roles our DFT code warned of unconfirmed_state.", "In r²SCAN+rVV10 the top of the route with the layers changing roles has almost no gap, for which these k-points are few."]}, "run_times": ["tighter r²SCAN+rVV10 relaxations of the phases in our DFT code, 4 runs (93 atoms): 76 to 200 s each on 8 vCPUs (Intel Xeon).", "one route's r²SCAN+rVV10 relaxations and elastic bands in our DFT code, with starts and steps from PET-MAD, 5 runs (93 atoms): 848 to 27,424 s each on 8 vCPUs (AMD EPYC).", "a search for paths with PET-MAD, and its r²SCAN+rVV10 saddles in our DFT code, 2 runs (93 atoms): 4,601 to 4,748 s each on 16 vCPUs (AMD EPYC).", "r²SCAN+rVV10 single points in our DFT code, with a search for lower electronic states and Bader charges (93 atoms): 3,357 s on 16 vCPUs (AMD EPYC).", "the phases, bands and saddle relaxed again in r²SCAN, in our DFT code, with steps from PET-MAD (93 atoms): 36,356 s on 8 vCPUs (Intel Xeon).", "tighter r²SCAN relaxations of the phases in our DFT code (93 atoms): 293 s on 8 vCPUs (AMD EPYC 9755).", "r²SCAN single points in our DFT code, with a search for lower electronic states (93 atoms): 1,953 s on 8 vCPUs (AMD EPYC 9755).", "the phases, bands and saddle relaxed again in PBEsol, in our DFT code, with steps from PET-MAD (93 atoms): 32,646 s on 8 vCPUs (Intel Xeon).", "tighter PBEsol relaxations of the phases in our DFT code (93 atoms): 227 s on 8 vCPUs (AMD EPYC 9755).", "PBEsol single points in our DFT code, with a search for lower electronic states (93 atoms): 1,224 s on 8 vCPUs (AMD EPYC 9755).", "the phases, bands and saddle relaxed again in LDA, in our DFT code, with steps from PET-MAD (93 atoms): 19,223 s on 8 vCPUs (Intel Xeon).", "tighter LDA relaxations of the phases in our DFT code (93 atoms): 233 s on 8 vCPUs (Intel Xeon).", "LDA single points in our DFT code, with a search for lower electronic states (93 atoms): 577 s on 8 vCPUs (Intel Xeon).", "HSE06 single points in our DFT code, with a search for lower electronic states (93 atoms): 327 s on one H200.", "r²SCAN+rVV10 single points in our DFT code, with a search for lower electronic states and Berry phases (93 atoms): 5,993 s on 16 vCPUs (AMD EPYC).", "r²SCAN single points in our DFT code, with a search for lower electronic states and Berry phases (93 atoms): 9,589 s on 8 vCPUs (AMD EPYC 9755).", "PBEsol single points in our DFT code, with a search for lower electronic states and Berry phases (93 atoms): 4,861 s on 8 vCPUs (AMD EPYC 9755).", "LDA single points in our DFT code, with a search for lower electronic states and Berry phases (93 atoms): 7,992 s on 8 vCPUs (Intel Xeon)."]}